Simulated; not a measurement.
{"subject": "A step of wet etching: the Ga–O bond of Ga(OH)F(H₂O)–OGa(OH)₂(H₂O), attacked in water by HCl, with 3 further water molecules", "context": "The cluster is a free molecule that stands for one site of Ga₂O₃, with no lattice to hold it. A metal starts with at most four neighbours here, fewer than it has in many solids, and so may react far more easily than its film. Its levels include its uptake of water, which is taken to be fast, so they aren't like for like with a nonmetal's. It can take up only the case's own few waters, which it shares with any second metal, so it may still have too few. The etchant is met in hydrochloric acid and the SC-2 clean. Clusters and etchants are crossed systematically, so this needn't be a workable etch, and one step's rate isn't a film's etch rate.", "cluster_smiles": "[OH][Ga]([OH])(<-[OH2])[O:2][Ga:1]([OH])(<-[OH2])[F]", "etchant_smiles": "[ClH:3]", "numbered_atoms": "1 is the centre, 2 leaves it, and 3 or an atom like it attacks. Protons on N, O, S and halogens are free to move, so the names are of the starting forms.", "total_charge": 0, "method": {"search": "A learned potential (OrbMol-v2), with a correction for the solvent that we fitted to DFT, searched at random for the complexes, intermediates and saddles, with protons passing directly or by way of the other molecules. It kept only paths on which the named etchant breaks the named bond, though a water may bind the centre too, and which leave the cluster's other bonds whole. So an attack by another of the molecules, on another bond or on a capping group may be faster. It also left out structures with a further bridge to a metal, which can be much lower. Most of that search ran on a quicker network that we taught to copy the potential, which then refined the lowest. A second search tried more of the waters on each metal, and other ways of sharing them and their protons, at the minima and saddles of the likelier paths, and a third did so again at those that then seemed to decide the barrier. DFT converged those that seemed clearly lower, and ωB97M-V chose among them. B3LYP-D4 binds each of a metal's ligands about 10 kJ/mol more weakly than ωB97M-V. That, and its liking for H₃O⁺, were then allowed for in choosing those forms, the paths and the side wells. All structures are closed shells, so no path by way of radicals, or of the solid's own electrons and holes, was searched.", "structures_and_vibrations": "B3LYP-D4 in PySCF, in a C-PCM continuum of water with SMD's radii (but at least 2 Å for metals), then converged the lowest candidates, followed each saddle downhill to both its ends by relaxations in short steps, and gave the vibrations, by differences of its forces. Its basis is def2-SVP on H to F, and def2-TZVP on heavier atoms without the main groups' f functions, with diffuse functions on N, chalcogens and halogens. Every structure, vibration and energy here is from DFT or beyond. ", "energies": "Final energies are single points by PySCF, in the def2-TZVPD basis with density fitting, in SMD's continuum of water at 25 °C, with SMD18's radii for Br and I and at least 2 Å for each metal. Elements past Kr have def2's scalar-relativistic core potentials, and there is no other relativity, no spin–orbit coupling and no counterpoise correction. The second continuum is C-PCM, with 1.2 times the van der Waals radii (1.32 Å for H, and at least 2.4 Å for metals) and no surface tensions. The values in a vacuum are on the same structures. There most ions with two or more negative charges don't bind their last electrons, which only the basis holds in. CCSD(T) is a composite estimate of its basis limit in a vacuum, with ωB97M-V's solvation energy added: Hartree–Fock in quadruple zeta, MP2's correlation extrapolated from triple and quadruple zeta (both by PySCF), and Psi4's DLPNO-CCSD(T) less its local MP2 in triple zeta, with its normal cut-offs, but for a tight one on pairs and looser ones on triples. The bases are jun-cc-pV(n+d)Z for H, B to F and Al to Cl, cc-pwCVnZ for the d block, and aug-cc-pwCVnZ less its highest diffuse shell for the heavier p block, with core potentials from Cu on. The d block's outer cores and the heavier p block's d shells are correlated, and other cores are frozen. On 14 small reactions of ours, the local approximation was 0.014 eV (0.6% of their mean size) from canonical CCSD(T) on average, and at most 0.04 eV (3%), and bound every complex a little too weakly.", "charges_and_bond_orders": "Charges, Wiberg's bond orders (both in intrinsic atomic orbitals) and frontier levels are ωB97M-V's in SMD. Atoms are numbered by their lines in that point's own structure, and angles are in degrees.", "free_energies": "A free energy adds to each method's energy the zero-point and thermal terms of a rigid rotor and harmonic oscillator, with Grimme's free-rotor entropy for soft modes, at 1 mol/L. Each state is the lowest arrangement that was found for it, with no symmetry number or entropy of conformers, so values are for one bond. Changes of conformer and of hydrogen bonds, the moves of protons away from an intermediate's centre or within the reactants' and products' complexes, and a metal's uptake of water are all taken to be fast.", "barriers_and_rates": "The barrier is the largest rise in free energy along the path, from the separate reactants, their complex, or any intermediate that is reached before that rise's top. B3LYP-D4, with estimated thermal terms, judges which minima off the path are so reached. But where such a minimum seemed deep enough to raise the barrier, and its way in lay within about 30 kJ/mol of that top, ωB97M-V at 25 °C settles it for all methods. Every method's barrier is along the path that is lowest by ωB97M-V, which needn't be its own lowest. Rates are Eyring's, with no tunnelling or recrossing. The continuum is that of pure water at 25 °C at every temperature, which is a rough stand-in for a hot or concentrated bath, and its own entropy is counted in the energy. Bringing molecules together costs a gas's entropy here, so a barrier from the separate reactants probably grows too fast with temperature, by roughly 15 kJ/mol in 100 K, and these rates give no reliable activation energy."}, "known_errors": "These calculations missed their check against measurements, in every method. On 31 measured rates of molecules in water, ωB97M-V's barriers are 13 kJ/mol (17%) off on average, which is over a hundredfold in rate. It orders 49 of 53 clearly different pairs of molecules' rates rightly, but its differences are about as far off as the measured ones are large. Against 19 etch rates of Si, Ge and their compounds, each taken as one site's barrier, it's 27 kJ/mol (30%) off, and orders only 16 of 21 clear pairs rightly, so it doesn't predict selectivities. Its 22 activation energies are 30 kJ/mol (51%) too low on average. No molecule tested an oxidation, fluoride's attack on Si, or any bond of Si or Ge but Si–O, and nothing tested HfO₂, ZrO₂, a low-k film or any III–V compound but AlN. For metals, ωB97M-V's barriers are 15 kJ/mol (29%) too low on average for eight exchanges on dissolved Al and Ga. Against nine etch rates of metals' oxides they are 44 (54%) too low, and order only 8 of 14 clear pairs rightly. In our own tests, three new searches in place of the one, with an earlier and less thorough way of following them up, moved 102 barriers by 4 kJ/mol (6%) on average, 13 of them by over 10, and by at most 26. Converging and vibrating the structures again in a triple-zeta basis on every atom moved 21 smaller cases' barriers by 1.2 kJ/mol (1.4%) on average, and by at most 4. The forces leave out the grid's response. Adding it, on a finer grid, moved 34 structures' free energies by 0.3 kJ/mol on average (0.4% of a typical barrier), and by at most 3.", "separate_reactants": {"about": "The zero of every level is the cluster alone at 1 mol/L, and the etchant together with its waters at 1 mol/L, each in the continuum. That leaves out the coming together of Cl⁻ and H₃O⁺ from a dilute bath, whose free energy is +22 kJ/mol by ωB97M-V at 1 mol/L, from three waters round each. The cluster's form has OH(Ga) and OH(Ga)(Ga) in place of the named form's O(Ga)(Ga) and OH₂(Ga), since none was found that is clearly lower by ωB97M-V. Its metal has taken up no more water there, so the other levels include any that it then binds.", "cluster": {"centre": "Ga6", "centre's_charge": 1.46, "centre's_neighbours": [{"atoms": "Ga6–O5", "group": "OH(Ga), which leaves", "length_ang": 1.92, "bond_order": 0.47, "charge": -0.82, "hydrogen_bonds_accepted": 0}, {"atoms": "Ga6–O7", "group": "OH", "length_ang": 1.855, "bond_order": 0.61, "charge": -0.85, "hydrogen_bonds_accepted": 1, "angle_from_the_leaving_atom": 100}, {"atoms": "Ga6–O8", "group": "OH", "length_ang": 1.824, "bond_order": 0.72, "charge": -0.93, "hydrogen_bonds_accepted": 0, "angle_from_the_leaving_atom": 113}, {"atoms": "Ga6–F9", "group": "F", "length_ang": 1.818, "bond_order": 0.58, "charge": -0.64, "hydrogen_bonds_accepted": 0, "angle_from_the_leaving_atom": 103}], "highest_filled_eV": -11.099, "lowest_empty_eV": 0.247}, "etchant_with_its_waters": {"molecules": "Cl⁻ + H₃O⁺ + 2 H₂O", "highest_filled_eV": -9.665}}, "mechanism": "binding first: the metal takes a new group, beside its waters or in place of one, and the bond breaks afterwards", "lowest_path_found": [{"point": "the reactants' complex", "molecules": "Ga₂H₁₂O₈F⁺ + Cl⁻ + H₂O", "free_energy_at_25_C_kJ_per_mol": {"ωB97M-V": -60.8, "PBE0-D3(BJ)": -48.1, "r²SCAN-D4": -62.8, "LC-ωPBE-D3(BJ)": -50.4, "ωB97M-V in C-PCM": -77.4}, "energy_without_thermal_terms_by_ωB97M-V_kJ_per_mol": -135.6, "centre": "Ga6", "centre's_charge": 1.37, "centre's_neighbours": [{"atoms": "Ga6–O5", "group": "OH(Ga), which leaves", "length_ang": 1.956, "bond_order": 0.45, "charge": -0.83, "hydrogen_bonds_accepted": 0}, {"atoms": "Ga6–O7", "group": "OH₂", "length_ang": 2.019, "bond_order": 0.38, "charge": -0.7, "hydrogen_bonds_accepted": 0, "angle_from_the_leaving_atom": 89}, {"atoms": "Ga6–O8", "group": "OH₂", "length_ang": 2.043, "bond_order": 0.38, "charge": -0.7, "hydrogen_bonds_accepted": 0, "angle_from_the_leaving_atom": 90}, {"atoms": "Ga6–F9", "group": "F", "length_ang": 1.851, "bond_order": 0.53, "charge": -0.66, "hydrogen_bonds_accepted": 0, "angle_from_the_leaving_atom": 179}, {"atoms": "Ga6–O12", "group": "OH₂", "length_ang": 2.03, "bond_order": 0.38, "charge": -0.7, "hydrogen_bonds_accepted": 0, "angle_from_the_leaving_atom": 89}, {"atoms": "Ga6–O13", "group": "OH₂", "length_ang": 2.064, "bond_order": 0.36, "charge": -0.69, "hydrogen_bonds_accepted": 0, "angle_from_the_leaving_atom": 91}]}, {"point": "saddle 1", "what": "Between the two ends of its descents, Ga6–Cl10 forms.", "unstable_mode_per_cm": "60i", "that_mode_mostly_changes": ["Ga6–Cl10"], "free_energy_at_25_C_kJ_per_mol": {"ωB97M-V": -28.1, "PBE0-D3(BJ)": -9.4, "r²SCAN-D4": -27.6, "LC-ωPBE-D3(BJ)": -12.9, "ωB97M-V in C-PCM": -44.8}, "energy_without_thermal_terms_by_ωB97M-V_kJ_per_mol": -105.4, "centre": "Ga6", "centre's_charge": 1.34, "centre's_neighbours": [{"atoms": "Ga6–O5", "group": "OH(Ga), which leaves", "length_ang": 1.919, "bond_order": 0.48, "charge": -0.82, "hydrogen_bonds_accepted": 0}, {"atoms": "Ga6–O7", "group": "OH", "length_ang": 1.86, "bond_order": 0.61, "charge": -0.89, "hydrogen_bonds_accepted": 1, "angle_from_the_leaving_atom": 107}, {"atoms": "Ga6–O8", "group": "OH", "length_ang": 1.885, "bond_order": 0.57, "charge": -0.88, "hydrogen_bonds_accepted": 1, "angle_from_the_leaving_atom": 99}, {"atoms": "Ga6–F9", "group": "F", "length_ang": 1.814, "bond_order": 0.59, "charge": -0.62, "hydrogen_bonds_accepted": 0, "angle_from_the_leaving_atom": 118}, {"atoms": "Ga6–Cl10", "group": "Cl", "length_ang": 2.945, "bond_order": 0.26, "charge": -0.69, "hydrogen_bonds_accepted": 1, "angle_from_the_leaving_atom": 75}]}, {"point": "intermediate 1", "what": "an intermediate with the bond whole, and a new group other than water on the metal", "molecules": "Ga₂H₁₀O₇ClF + 2 H₂O", "free_energy_at_25_C_kJ_per_mol": {"ωB97M-V": -62.4, "PBE0-D3(BJ)": -49.2, "r²SCAN-D4": -60.9, "LC-ωPBE-D3(BJ)": -52.6, "ωB97M-V in C-PCM": -84.9}, "energy_without_thermal_terms_by_ωB97M-V_kJ_per_mol": -134.7, "centre": "Ga6", "centre's_charge": 1.22, "centre's_neighbours": [{"atoms": "Ga6–O5", "group": "OH(Ga), which leaves", "length_ang": 1.977, "bond_order": 0.41, "charge": -0.82, "hydrogen_bonds_accepted": 0}, {"atoms": "Ga6–O7", "group": "OH₂", "length_ang": 2.046, "bond_order": 0.36, "charge": -0.7, "hydrogen_bonds_accepted": 0, "angle_from_the_leaving_atom": 88}, {"atoms": "Ga6–O8", "group": "OH₂", "length_ang": 2.053, "bond_order": 0.35, "charge": -0.71, "hydrogen_bonds_accepted": 0, "angle_from_the_leaving_atom": 89}, {"atoms": "Ga6–F9", "group": "F", "length_ang": 1.861, "bond_order": 0.51, "charge": -0.67, "hydrogen_bonds_accepted": 0, "angle_from_the_leaving_atom": 176}, {"atoms": "Ga6–Cl10", "group": "Cl", "length_ang": 2.343, "bond_order": 0.66, "charge": -0.53, "hydrogen_bonds_accepted": 0, "angle_from_the_leaving_atom": 89}, {"atoms": "Ga6–O13", "group": "OH₂", "length_ang": 2.061, "bond_order": 0.36, "charge": -0.7, "hydrogen_bonds_accepted": 0, "angle_from_the_leaving_atom": 90}]}, {"point": "saddle 2", "what": "Between the two ends of its descents, Ga6–O5 breaks.", "unstable_mode_per_cm": "104i", "that_mode_mostly_changes": ["O5–Ga6"], "free_energy_at_25_C_kJ_per_mol": {"ωB97M-V": -20.0, "PBE0-D3(BJ)": -2.7, "r²SCAN-D4": -23.7, "LC-ωPBE-D3(BJ)": -5.4, "ωB97M-V in C-PCM": -33.5}, "energy_without_thermal_terms_by_ωB97M-V_kJ_per_mol": -104.6, "centre": "Ga6", "centre's_charge": 1.2, "centre's_neighbours": [{"atoms": "Ga6–O5", "group": "OH(Ga), which leaves", "length_ang": 2.699, "bond_order": 0.12, "charge": -0.86, "hydrogen_bonds_accepted": 1}, {"atoms": "Ga6–O7", "group": "OH₂", "length_ang": 2.074, "bond_order": 0.34, "charge": -0.7, "hydrogen_bonds_accepted": 0, "angle_from_the_leaving_atom": 64}, {"atoms": "Ga6–O8", "group": "OH₂", "length_ang": 2.027, "bond_order": 0.39, "charge": -0.71, "hydrogen_bonds_accepted": 0, "angle_from_the_leaving_atom": 91}, {"atoms": "Ga6–F9", "group": "F", "length_ang": 1.877, "bond_order": 0.48, "charge": -0.62, "hydrogen_bonds_accepted": 1, "angle_from_the_leaving_atom": 74}, {"atoms": "Ga6–Cl10", "group": "Cl", "length_ang": 2.251, "bond_order": 0.78, "charge": -0.47, "hydrogen_bonds_accepted": 0, "angle_from_the_leaving_atom": 164}, {"atoms": "Ga6–O13", "group": "OH", "length_ang": 1.892, "bond_order": 0.57, "charge": -0.87, "hydrogen_bonds_accepted": 1, "angle_from_the_leaving_atom": 83}]}, {"point": "the products' complex", "molecules": "GaH₈O₄ClF⁺ + GaH₄O₄⁻ + H₂O", "free_energy_at_25_C_kJ_per_mol": {"ωB97M-V": -41.7, "PBE0-D3(BJ)": -28.6, "r²SCAN-D4": -43.4, "LC-ωPBE-D3(BJ)": -31.6, "ωB97M-V in C-PCM": -54.4}, "energy_without_thermal_terms_by_ωB97M-V_kJ_per_mol": -116.5, "centre": "Ga6", "centre's_charge": 1.21, "centre's_neighbours": [{"atoms": "Ga6–O5", "group": "OH(Ga), which leaves", "length_ang": 4.011, "bond_order": 0, "charge": -0.88, "hydrogen_bonds_accepted": 1}, {"atoms": "Ga6–O4", "group": "OH₂", "length_ang": 2.122, "bond_order": 0.31, "charge": -0.68, "hydrogen_bonds_accepted": 0}, {"atoms": "Ga6–O7", "group": "OH₂", "length_ang": 2.044, "bond_order": 0.36, "charge": -0.7, "hydrogen_bonds_accepted": 0}, {"atoms": "Ga6–O8", "group": "OH₂", "length_ang": 2.027, "bond_order": 0.38, "charge": -0.71, "hydrogen_bonds_accepted": 0}, {"atoms": "Ga6–F9", "group": "F", "length_ang": 1.865, "bond_order": 0.51, "charge": -0.67, "hydrogen_bonds_accepted": 0}, {"atoms": "Ga6–Cl10", "group": "Cl", "length_ang": 2.308, "bond_order": 0.7, "charge": -0.51, "hydrogen_bonds_accepted": 0}, {"atoms": "Ga6–O13", "group": "OH₂", "length_ang": 1.995, "bond_order": 0.42, "charge": -0.72, "hydrogen_bonds_accepted": 0}]}], "barrier": {"at_25_C_kJ_per_mol": {"ωB97M-V": 42.4, "PBE0-D3(BJ)": 46.5, "r²SCAN-D4": 39.1, "LC-ωPBE-D3(BJ)": 47.1, "ωB97M-V in C-PCM": 51.4}, "range_over_the_methods_kJ_per_mol": 12.3, "that_range_as_percent_of_ωB97M-V's_barrier": 29, "by_ωB97M-V_it_runs": "from intermediate 1 to saddle 2", "its_parts_by_ωB97M-V_kJ_per_mol": {"energy_in_a_vacuum": 36.4, "the_continuum": -6.3, "zero_point_energy": 5.2, "thermal_enthalpy": -5.3, "minus_T_times_entropy": 12.4}, "the_same_rise_by_the_structures'_B3LYP-D4_kJ_per_mol": 49.4}, "rates": [{"celsius": 25, "barrier_by_ωB97M-V_kJ_per_mol": 42.4, "log10_of_the_rate_per_second_with_1_mol_per_L_of_etchant_with_its_parts_together": {"ωB97M-V": 5.4, "PBE0-D3(BJ)": 4.6, "r²SCAN-D4": 5.9, "LC-ωPBE-D3(BJ)": 4.5, "ωB97M-V in C-PCM": 3.8}}, {"celsius": 80, "barrier_by_ωB97M-V_kJ_per_mol": 44.4, "log10_of_the_rate_per_second_with_1_mol_per_L_of_etchant_with_its_parts_together": {"ωB97M-V": 6.3, "PBE0-D3(BJ)": 5.7, "r²SCAN-D4": 6.8, "LC-ωPBE-D3(BJ)": 5.6, "ωB97M-V in C-PCM": 5.0}}], "net_reaction": {"about": "That bond's reaction with the neutral reagent, between separate molecules in the continuum with no explicit water, each at 1 mol/L but for water, which is pure. The form of [OH][Ga]([OH])(<-[OH2])[O][Ga]([OH])(<-[OH2])[F] that is used has OH(Ga) and OH(Ga)(Ga) in place of the named form's O(Ga)(Ga) and OH₂(Ga), since none was found that is clearly lower by ωB97M-V. Against eight measured equilibria, ωB97M-V's net reactions are 28 kJ/mol (109%) too favourable for the four in which HF replaces a borate's OH, and 6 (47%) off on average for the rest.", "smiles": "Cl + [OH][Ga]([OH])(<-[OH2])[O][Ga]([OH])(<-[OH2])[F] >> [OH][Ga](<-[OH2])([F])[Cl] + [OH][Ga]([OH])([OH])<-[OH2]", "free_energy_at_25_C_kJ_per_mol": {"ωB97M-V": -27.0, "PBE0-D3(BJ)": -25.1, "r²SCAN-D4": -21.8, "LC-ωPBE-D3(BJ)": -22.0, "CCSD(T)": -28.9, "ωB97M-V in C-PCM": -15.5}, "energy_without_thermal_terms_by_ωB97M-V_kJ_per_mol": -16.8}, "starts_in_the_search": 12505, "series": ["M(OH)F(H₂O)–OM(OH)₂(H₂O), in which what changes is the element M", "Ga(OH)F(H₂O)–OGa(OH)₂(H₂O) with each etchant"], "structures_ang": {"the separate cluster": ["O 0.891 -0.747 2.674", "Ga -0.085 0.346 1.592", "O -1.341 1.393 2.392", "O 1.098 1.487 0.544", "O -0.865 -0.582 0.114", "Ga -0.437 -0.618 -1.757", "O 0.762 0.796 -1.840", "O 0.236 -2.221 -2.307", "F -2.008 -0.177 -2.559", "H 1.490 -1.316 2.167", "H -1.280 1.352 3.359", "H 0.961 2.441 0.674", "H -1.562 -1.206 0.376", "H 1.567 0.588 -2.339", "H -0.465 -2.820 -2.608", "H 1.038 1.284 -0.482"], "the reactants' complex": ["O -1.462 1.607 -2.105", "Ga 0.081 0.568 -2.201", "O -0.417 -1.163 -2.685", "O 1.472 1.372 -3.072", "O 0.454 0.261 -0.347", "Ga -0.819 -0.484 0.936", "O -0.255 0.919 2.274", "O -1.315 -1.952 -0.396", "F -2.037 -1.186 2.141", "Cl 3.278 -0.837 0.440", "O 2.308 1.424 2.382", "O -2.231 0.784 0.215", "O 0.639 -1.738 1.686", "H -1.285 2.559 -2.151", "H -0.989 -1.198 -3.466", "H 2.174 0.737 -3.277", "H 0.734 1.130 2.317", "H -0.539 0.715 3.180", "H -2.026 1.181 -0.704", "H -1.041 -1.734 -1.354", "H 1.556 -1.560 1.333", "H 2.729 0.767 1.777", "H 1.387 -0.014 -0.181", "H -2.262 -2.164 -0.409", "H -3.117 0.389 0.164", "H 2.523 2.291 2.001", "H 0.459 -2.675 1.500"], "saddle 1": ["O -1.385 0.199 1.045", "Ga 0.675 0.234 1.069", "O 0.563 2.185 0.488", "O 0.784 0.627 2.892", "O 0.706 -0.337 -0.833", "Ga -0.529 -1.592 -1.597", "O -2.235 -1.018 -1.134", "O -0.294 -3.001 -0.367", "F -0.094 -2.375 -3.175", "Cl -0.725 0.785 -3.325", "O 0.852 -1.738 1.510", "O -1.439 2.774 -1.076", "O 2.755 0.415 0.841", "H 0.401 -2.352 0.815", "H -0.219 2.425 -0.111", "H 0.661 1.574 3.044", "H -1.820 -0.246 0.246", "H -2.507 -0.323 -1.755", "H -2.268 2.479 -0.666", "H 0.237 -3.725 -0.729", "H 3.250 0.246 1.661", "H -1.759 -0.215 1.839", "H 0.702 0.430 -1.435", "H 1.364 2.514 0.050", "H -1.301 2.161 -1.842", "H 0.483 -1.959 2.380", "H 3.141 -0.167 0.165"], "intermediate 1": ["O 0.794 1.119 2.768", "Ga 1.286 0.378 1.146", "O 2.745 1.064 0.242", "O 1.335 -1.475 1.277", "O -0.115 0.689 -0.098", "Ga -1.389 -0.419 -1.128", "O -2.386 -0.767 0.625", "O -0.272 -2.071 -0.641", "F -2.563 -1.551 -2.025", "Cl -2.542 1.540 -1.696", "O -1.902 0.864 2.632", "O 2.356 0.257 -2.307", "O -0.169 -0.302 -2.785", "H -2.224 0.511 3.475", "H 3.593 0.824 0.645", "H 1.018 -1.795 2.135", "H -2.207 -0.131 1.390", "H -3.349 -0.840 0.533", "H 2.552 0.582 -1.386", "H 0.382 -1.933 0.129", "H -0.499 0.322 -3.452", "H 1.081 2.040 2.856", "H -0.347 1.624 -0.208", "H 2.713 0.933 -2.903", "H 0.242 -2.418 -1.386", "H -0.922 0.991 2.753", "H 0.788 -0.039 -2.591"], "saddle 2": ["O 2.410 0.437 0.975", "Ga 0.933 -1.021 1.064", "O 1.338 -1.538 -0.702", "O 1.731 -1.767 2.552", "O -0.336 0.361 1.154", "Ga -0.430 1.703 -1.185", "O -0.798 2.813 0.528", "O 0.010 0.016 -2.218", "F -2.155 1.008 -0.930", "Cl -0.881 3.184 -2.819", "O -0.611 -2.475 1.006", "O -2.420 -1.652 -0.746", "O 1.413 1.950 -0.834", "H 2.064 1.107 0.279", "H 2.269 -1.372 -0.909", "H 1.262 -2.557 2.855", "H -0.112 3.485 0.683", "H -0.593 2.052 1.141", "H -3.338 -1.856 -0.513", "H -0.771 -0.465 -2.536", "H 2.524 0.928 1.804", "H -1.054 -2.594 1.861", "H -1.235 0.007 1.203", "H 0.554 -0.650 -1.640", "H -2.372 -0.667 -0.802", "H -1.332 -2.204 0.359", "H 1.930 1.767 -1.632"], "the products' complex": ["O -0.080 -1.233 1.704", "Ga -1.614 -1.556 0.666", "O -2.707 -2.742 1.553", "O 2.760 0.680 -2.287", "O -0.903 -2.125 -0.973", "Ga 1.178 1.303 -1.017", "O 1.735 -0.328 0.082", "O 0.092 -0.042 -2.076", "F 0.657 2.562 -2.290", "Cl 2.675 2.640 0.124", "O -2.361 0.110 0.265", "O 0.186 1.225 2.775", "O -0.341 1.737 0.201", "H 0.221 -2.013 2.192", "H 3.238 1.415 -2.707", "H 2.423 0.135 -3.019", "H 2.540 -0.151 0.594", "H 1.049 -0.696 0.739", "H -1.573 -2.508 -1.559", "H -0.624 0.393 -2.564", "H -0.306 -0.886 -1.641", "H -2.959 0.425 0.960", "H -1.156 1.131 0.141", "H -3.529 -2.904 1.067", "H -0.549 1.460 3.361", "H 0.044 0.271 2.541", "H -0.095 1.696 1.168"]}, "run_times": ["search by a learned potential (OrbMol-v2) plus a model of solvation (27 atoms): 809 s on 32 vCPUs (AMD EPYC).", "convergence of saddles, with the descents to their ends, by B3LYP-D4 in C-PCM water, in PySCF, 5 runs (27 atoms): 333 to 1,497 s each on 16 vCPUs (AMD EPYC, Intel Xeon).", "relaxation of the lowest candidates by B3LYP-D4 in C-PCM water, in PySCF, 7 runs (27 atoms): 215 to 617 s each on 16 vCPUs (AMD EPYC, Intel Xeon).", "search by a learned potential (OrbMol-v2) plus a model of solvation, 8 runs (11 to 27 atoms): 115 to 1,126 s each on 16 vCPUs (AMD EPYC, Intel Xeon).", "vibrations by B3LYP-D4 in C-PCM water, in PySCF, 10 runs (27 atoms): 675 to 1,071 s each on 32 vCPUs (AMD EPYC, Intel Xeon).", "def2-TZVPD single points in PySCF, in four functionals in SMD water, and in ωB97M-V also in C-PCM and a vacuum, 11 runs (27 atoms): 655 to 1,091 s each on 8 vCPUs (AMD EPYC, Intel Xeon).", "relaxation of the lowest candidates by B3LYP-D4 in C-PCM water, in PySCF, 2 runs (16 atoms): 171 to 326 s each on 8 vCPUs (AMD EPYC, Intel Xeon).", "vibrations by B3LYP-D4 in C-PCM water, in PySCF, 2 runs (16 atoms): 312 to 379 s each on 16 vCPUs (AMD EPYC).", "def2-TZVPD single points in PySCF, in four functionals in SMD water, and in ωB97M-V also in C-PCM and a vacuum, 6 runs (2 to 16 atoms): 9 to 445 s each on 4 vCPUs (AMD EPYC, Intel Xeon).", "relaxation of the lowest candidates by B3LYP-D4 in C-PCM water, in PySCF, 4 runs (2 to 11 atoms): 16 to 324 s each on 4 vCPUs (AMD EPYC).", "vibrations by B3LYP-D4 in C-PCM water, in PySCF, 4 runs (2 to 11 atoms): 7 to 170 s each on 4 vCPUs (AMD EPYC).", "search by a learned potential (OrbMol-v2) plus a model of solvation, 3 runs (2 to 10 atoms): 9 to 220 s each on 4 vCPUs (AMD EPYC)."]}